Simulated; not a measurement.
{"formula": "Y6CrSi2S14", "space_group": "P1", "property": "magnetic ordering temperature, exchange couplings and magnons", "method": {"name": "r²SCAN fit to collinear orders' energies, with a classical Monte Carlo", "program": "The DFT code and UppASD 6.0.2", "known_error": "On insulators in our tests, it came within a quarter of the measured ordering temperature for 8 of 17, and was mostly too high."}, "notes": ["The couplings are from the energies of collinear orders, with the relaxed crystal held. 10 runs were made, in cells of up to 92 atoms. The k-meshes have 12 to 27 points.", "The magnons are from linear spin-wave theory without anisotropy.", "The Curie–Weiss temperature is much rougher than an ordering temperature, and can have the wrong sign where couplings compete.", "A coupling's neighbours are the number of such pairs that an atom of its first site has, on average.", "With the same couplings, quantum spins S would have mean-field and Curie–Weiss temperatures (S + 1)/S times as large as these classical ones.", "For Cr, Mn, Fe and Ni, r²SCAN's couplings are about 1.2 to 2.2 times too strong (judging by Alaei et al., arXiv:2504.15764). Classical spins order too low, which partly hides that in the temperature.", "The remaining notes are on the crystal's structure and ground state.", "r²SCAN can choose the wrong magnetic order, or give one to a crystal that really has none."], "caution": "Some of these results are doubtful; see the notes after them.", "structure": {"cell": {"a": 5.683, "b": 9.769, "c": 9.865, "alpha": 60.6, "beta": 89.62, "gamma": 89.98}, "sites": [["Y", "1a", 0, 0, 0], ["Y", "1a", 0.0005, 0.8987, 0.5878], ["Y", "1a", 0.0033, 0.482, 0.0967], ["Y", "1a", 0.5025, 0.3586, 0.8635], ["Y", "1a", 0.5047, 0.2547, 0.4543], ["Y", "1a", 0.506, 0.7696, 0.3579], ["Cr", "1a", 0.286, 0.1279, 0.2236], ["Si", "1a", 0.4123, 0.7951, 0.8936], ["Si", "1a", 0.9196, 0.4588, 0.5586], ["S", "1a", 0.0348, 0.2906, 0.9669], ["S", "1a", 0.0514, 0.2166, 0.3781], ["S", "1a", 0.0524, 0.8857, 0.3181], ["S", "1a", 0.2645, 0.0223, 0.7516], ["S", "1a", 0.2638, 0.7126, 0.1195], ["S", "1a", 0.2651, 0.6489, 0.8116], ["S", "1a", 0.2884, 0.4617, 0.5567], ["S", "1a", 0.5184, 0.3713, 0.1373], ["S", "1a", 0.5206, 0.0403, 0.0701], ["S", "1a", 0.5367, 0.9632, 0.4857], ["S", "1a", 0.7699, 0.2315, 0.701], ["S", "1a", 0.7703, 0.6071, 0.6378], ["S", "1a", 0.7733, 0.5415, 0.3327], ["S", "1a", 0.7815, 0.7922, 0.8972]], "relaxed_in": "r²SCAN", "starting_structure": "a calculated one from the Materials Project"}, "values": {"neel_temperature_K": 5.9, "mean_field_temperature_K": 15, "curie_weiss_temperature_K": -13, "model_keeps_the_order": true, "magnon_bandwidth_meV": 2.0, "fastest_magnon_speed_km_per_s": 1.5, "slowest_magnon_speed_km_per_s": 0.44, "mean_spins_with_what_they_induce_μB": {"Cr": 4.0}, "chief_couplings": [{"pair": "Cr–Cr", "distance_Å": 5.68, "neighbours": 2, "spins": "opposed", "J_meV": -1.72}, {"pair": "Cr–Cr", "distance_Å": 9.77, "neighbours": 2, "spins": "opposed", "J_meV": -0.11}, {"pair": "Cr–Cr", "distance_Å": 9.87, "neighbours": 2, "spins": "parallel", "J_meV": 0.08}]}, "ground_state": {"method": "r²SCAN", "program": "dft", "energy_above_hull_meV_per_atom": 0, "magnetic_order": "antiferromagnetic"}, "notes_on_the_results": {"notes": ["They are fitted to E = −Σ J e·e over pairs of unit vectors, so a positive J favours parallel spins. There are 3 couplings, out to 9.9 Å, which take in those of longer bonds. The fit misses the energies by 0.04 meV per spin, where those energies span 3.8 meV per spin. So large a misfit could hide weak couplings that matter, so the results are rough.", "All of one atom's couplings add up to: Cr +3.81 meV. In such a sum each counts as positive where it favours this order. In the model, parallel spins lie 3.7 meV per spin above this order, with the structure held.", "In the model this order is stable against every small turn, so no spiral, canting or other order lies lower.", "The remaining notes are on the crystal's structure and ground state.", "The crystal's relaxation began in space group P3 with 23 atoms in the primitive cell, and didn't keep that symmetry.", "Without a U, the gap in r²SCAN of a compound with moments on an open d shell can be several times too narrow."]}, "run_times": {"this_property": ["r²SCAN single point, 10 runs (spin-polarised): from 51 s (46 atoms, 3×3×3 k-mesh) to 7.3 min (92 atoms, 18 k-points) on 16 vCPUs, summing to 20 min.", "UppASD, classical Heisenberg Monte Carlo temperature scan with the model's ground state and spin waves (2 spins and 6 couplings per cell, supercells of some thousands of spins): 18 s on 16 vCPUs (AMD EPYC).", "Together these used 5.4 vCPU-hours."]}}